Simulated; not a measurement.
{"formula": "BaGaF5", "space_group": "C2/c", "property": "relaxed structure and formation energy", "method": {"name": "r²SCAN", "program": "dft", "known_error": "On oxides and halides in our tests, it missed measured formation enthalpies by 0.07 eV per atom and volumes by 1% on average. Its competing phases and elements may have used any of our builds. Put on one zero, their energies agreed within 0.13 meV per atom in nine of ten, but about one magnetic run in fifty ended in another state."}, "notes": ["DFT took every step of the relaxation. No distortion of lower symmetry was looked for, except any that an order of spins or orbitals brings, so the crystal may be unstable against one.", "The hull is built from a list of measured and predicted phases of these elements, in the same method. Most of those were relaxed by a learned potential and then loosely by DFT, which in a few left the potential's cell as it was.", "A label such as F1 counts that element's sites, in the structure's order.", "The formation energy is relative to bcc Ba, α-Ga and F₂ molecules.", "The gap of a halide in r²SCAN is typically 25 to 35% too narrow, by our tests."], "caution": "Some of these results are doubtful; see the notes after them.", "values": {"formation_energy_eV_per_atom": -3.446, "energy_above_hull_meV_per_atom": 82, "cohesive_energy_eV_per_atom": 4.77, "band_gap_eV": 6.88, "gap_is_direct": true, "least_direct_gap_eV": 6.88, "density_g_per_cm3": 4.12, "volume_Å3_per_atom": 17.4, "magnetic_order": "none", "dimensions_of_bonding": 3, "is_polar": false, "nearest_neighbours_Å": {"Ga–F": 1.83, "Ba–F": 2.55}, "neighbours": {"Ba": "7 F at 2.55 to 2.78 Å [distorted BaF₇ pentagonal bipyramid]", "Ga": "6 F (2 at 1.83, 2 at 1.89 and 2 at 2.03 Å) [GaF₆ octahedron, uneven bonds]", "F1": "2 Ga at 2.03 Å (158° apart) and 1 Ba at 2.78 Å", "F2": "1 Ga at 1.89 Å and 2 Ba at 2.61 and 2.62 Å", "F3": "1 Ga at 1.83 Å and 1 Ba at 2.55 Å"}, "shortest_distances_of_other_pairs_Å": {"Ba–Ga": 3.74, "Ga–Ga": 3.98}, "lowest_mixture_of_other_formulas": [{"formula": "GaF3", "space_group": "R-3c", "share_of_atoms": 0.571, "formation_energy_eV_per_atom": -2.903, "structure_is_from": "the Materials Project"}, {"formula": "BaF2", "space_group": "Fm-3m", "share_of_atoms": 0.429, "formation_energy_eV_per_atom": -4.183, "structure_is_from": "the Materials Project"}], "energy_above_that_mixture_meV_per_atom": 6, "lower_form_from_a_second_start": {"space_group": "C2/c", "cell": {"a": 9.022, "b": 5.944, "c": 8.297, "beta": 115.55}, "sites": [["Ba", "4e", 0, 0.4948, 0.25], ["Ga", "4a", 0, 0, 0], ["F", "4e", 0, 0.0204, 0.25], ["F", "8f", 0.1178, 0.2695, 1.047], ["F", "8f", 0.184, 0.1728, 0.6028]]}}, "measured": ["Measured on BaGaF5 (P212121): volume 14.02 Å³/atom (diffraction)."], "structure": {"cell": {"a": 9.609, "b": 6.999, "c": 7.968, "beta": 114.62}, "sites": [["Ba", "4e", 0, 0.4522, 0.25], ["Ga", "4a", 0, 0, 0], ["F", "4e", 0, 0.0543, 0.25], ["F", "8f", 0.0187, 0.2666, 0.9753], ["F", "8f", 0.2084, 0.0256, 0.6073]], "relaxed_in": "r²SCAN", "before_relaxation": {"source": "a guess, made by putting other elements into a structure that a learned potential had relaxed, and scaling its cell", "space_group": "C2/c", "cell": {"a": 9.578, "b": 6.924, "c": 8.144, "beta": 115.3}, "sites": [["Ba", "4e", 0, 0.4572, 0.25], ["Ga", "4a", 0, 0, 0], ["F", "4e", 0, 0.0773, 0.25], ["F", "8f", 0.0105, 0.2928, 0.9704], ["F", "8f", 0.2281, 0.0179, 0.6164]]}}, "notes_on_the_results": {"notes": ["Through its 7 F, Ba shares edges with 2 Ba and 2 Ga, and corners with 4 Ga. Through its 6 F, Ga shares edges with 2 Ba, and corners with 4 Ba and 2 Ga (Ga–F–Ga 158°).", "Started from a learned potential's guess instead, DFT relaxes the crystal into another form, with space group C2/c and 14.34 Å³ per atom, which is 4 meV per atom lower.", "Neighbours in that form: Ba has 10 F at 2.63 to 3.15 Å [2 more F at 3.29 Å]. Ga has 6 F (2 at 1.82, 2 at 1.87 and 2 at 2.08 Å). F1 has 2 Ga at 2.08 Å (173° apart) and 2 Ba at 2.82 and 3.12 Å. F2 has 1 Ga at 1.87 Å and 2 Ba at 2.63 and 2.70 Å. F3 has 1 Ga at 1.82 Å and 2 Ba at 2.76 and 3.15 Å. The shortest Ba–Ga distance is 3.60 Å.", "The other values and the later notes are of the crystal, and not of that form.", "The crystal lies 82 meV per atom above another structure of this formula, a measured one (COD 1529817) in space group P2_12_12_1. That structure has a formation energy of −3.528 eV per atom and 13.9 Å³ per atom, and is listed with 28 atoms in its primitive cell. On its own mesh of k-points, that structure's gap is 7.1 eV in r²SCAN.", "No moments survive from a start with parallel spins.", "The band gap is direct, at Γ."]}, "run_times": {"relaxation_and_ground_state": ["The learned potential PET-MAD, first guess at the structure, which DFT may not use (14 atoms): 13 s on 4 vCPUs (Intel Xeon).", "r²SCAN single point, 3 runs (14 atoms): from 15 s (63 k-points, spin-polarised) to 20 s (192 k-points) on 4 vCPUs (Intel Xeon), summing to 50 s.", "r²SCAN single point (14 atoms, 189 k-points): 7 s on 16 vCPUs (AMD EPYC).", "r²SCAN relaxation, 2 runs (14 atoms): 6 s (45 k-points, 4 steps) and 8 s (63 k-points, 7 steps) on 16 vCPUs (AMD EPYC).", "r²SCAN relaxation (14 atoms, 30 k-points, 5 steps): 16 s on 4 vCPUs (Intel Xeon).", "r²SCAN single point with band energies (14 atoms, 45 k-points, bands at 106 k-points): 9 s on 16 vCPUs (Intel Xeon).", "r²SCAN single point with band energies (14 atoms, 45 k-points, bands at 32 k-points): 13 s on 4 vCPUs (Intel Xeon).", "Together these used 14 vCPU-minutes."]}}